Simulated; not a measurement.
{"formula": "Na2HgPdF8", "space_group": "P2/m", "property": "Bader charges", "method": {"name": "r²SCAN, with Bader's analysis of the density", "program": "our DFT code", "known_error": "In our tests on over 100 crystals, our DFT code's and VASP's mean charges of an element differed by 0.01 e in the median, and by about 0.3 e at most, in perchlorates, where our DFT code's match a calculation with all the electrons."}, "notes": ["Sites are numbered by element in the order of the structure's list, and are given only where an element's atoms differ by 0.05 e or more.", "A Bader charge is not an oxidation state: in a salt it's usually smaller, and in an alloy it also counts how the atoms share the space.", "Our own script averages the atoms' charges, and gives any maximum of the density on a bond between two like atoms of a non-metal or metalloid to those atoms.", "The values leave out spin–orbit coupling.", "The remaining notes are on the crystal's structure and ground state.", "In our tests on compounds of Rh, Ir, Pd, Pt or Au with oxygen or a halogen, the gap in r²SCAN was typically 30 to 50% narrower than HSE06's, which may itself be too wide."], "values": {"mean_charges_e": {"Na": 0.92, "Hg": 1.3, "Pd": 1.92, "F": -0.63}, "charges_of_unlike_sites_e": {"F1": -0.69, "F2": -0.62, "F3": -0.61}, "mean_basin_volumes_Å3": {"Na": 8.3, "Hg": 21.1, "Pd": 10.3, "F": 15.7}}, "structure": {"cell": {"a": 4.926, "b": 7.209, "c": 4.905, "beta": 93.05}, "sites": [["Na", "2i", 0, 0.258, 0], ["Hg", "1g", 0.5, 0, 0.5], ["Pd", "1h", 0.5, 0.5, 0.5], ["F", "2m", 0.1913, 0, 0.2085], ["F", "2n", 0.1978, 0.5, 0.2388], ["F", "4o", 0.3339, 0.3061, 0.7011]], "relaxed_in": "r²SCAN", "starting_structure": "a calculated one from the Alexandria database"}, "ground_state": {"method": "r²SCAN", "program": "our DFT code", "energy_above_hull_meV_per_atom": 22, "magnetic_order": "none"}, "run_times": {"this_property": ["Our DFT code, r²SCAN single point with Bader charges (12 atoms, 216 k-points): 19 s on 4 vCPUs (Intel Xeon)."]}}